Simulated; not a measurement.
{"step": "cyclo[CH2CH2CH2CH2CH2]* → cyclo[CH2CH2CH2CH2CH]* + H*", "face": "CoSi₂(111)", "about": "Part of a network of reactions for the thermal atomic layer deposition of CoSi2 on itself. The slab was cut from the crystal at rev-vdW-DF2's lattice (a = 5.349 Å), and is 10.7 Å thick, with its lowest 50% of atoms held and Si outermost. In rev-vdW-DF2 it had the lowest surface energy of 18 endings of 9 low-index faces that aren't polar, each in its smallest cell, at chemical potentials midway between those of the film's equilibria with its two neighbouring solids. In rev-vdW-DF2's tests of this slab with Cl, CO and an adatom, a finer k-mesh than the energies' moved an energy of adsorption by up to 0.02 eV (1.6%), a wider cell (where the site was the same) by 0.01 eV (1.2%), and more held layers by 0.09 eV (7.5%), where the percentages are of those energies' mean size.", "method": "Plane-wave PAW DFT in our DFT code. rev-vdW-DF2 made the structures and vibrations, from starts that learned potentials proposed, and r²SCAN+rVV10, optB88-vdW and RPBE are single points on those structures. optB88-vdW is close kin to rev-vdW-DF2, so their agreement shows little, and RPBE has no dispersion, so it binds large fragments too weakly. A star marks what is adsorbed. Each fragment is alone in its cell on a clean face, where a film that grows is crowded and rough. Energies are electronic, with no zero-point energy unless they say so. The slab is Co36Si72, with its lowest 54 atoms held, in a cell of 1.12 nm² by 30 Å, with a dipole correction. Its k-mesh is 2×2 shifted for structures and 3×3 shifted for energies, which are extrapolated from a Gaussian smearing of 0.2 eV. Each energy had a search for lower electronic states. rev-vdW-DF2's also tested for a magnet, and the other methods have spin only where it found one. Wavenumbers are with the slab held still, so by the reduced mass the stretch of a bond to one of its atoms is too low, by up to about half where that atom is much the lighter. Reactants and products are each at their lowest found, and apart, from runs that aren't among those timed here. Free molecules and solids were relaxed in rev-vdW-DF2 too, in cells and meshes of their own, and each method has one cutoff for them and the slab. Atoms count as bonded within 1.22 times the sum of their covalent radii plus 0.1 Å, and hollows of different stacking aren't told apart.", "search": "The learned potential PET-MAD began 18 scans and 40 guesses with the bonds half made, and refined the lowest, which it also tried at 24 other places. Another learned potential climbed from 32 copies of the lowest tops. DFT tried 4 of the lowest paths, and a lower one may exist. Moves between sites and conformers are taken to be faster than the step. One calculator jumped between all these structures, which is the likely cause of any warning on its trajectory's energy.", "known_errors": ["Against 15 barriers of small molecules on Ru, Rh, Ir and NiAl, derived from measurements (three are those of functionals that match molecular beams, one of them RPBE), the mean absolute error was 0.41 eV (46% of the mean size) in rev-vdW-DF2, 0.50 (55%) in r²SCAN+rVV10, 0.35 (39%) in optB88-vdW and 0.16 (18%) in RPBE. On average rev-vdW-DF2 put the 7 from the gas 0.56 eV (77%) too low, the 5 splittings on the surface 0.29 eV (31%) too low and the 3 recombinations 0.28 eV (22%) too high. In rev-vdW-DF2, 29 differences between them of over 0.2 eV (0.87 on average) were 58% off, and 86% had the right sign. So rev-vdW-DF2 missed our pass mark (0.2 eV and 25%, with differences under 50% off and 85% right in sign). RPBE met it. Trends between faces are barely tested. No measured case had a halogen, a precursor or a large ligand, or was on Mo or a silicide.", "A random 162 steps were searched again on PET-MAD alone, about three times as hard and from another seed. In rev-vdW-DF2 its top was over 0.1 eV lower (about 14% of a typical barrier) in 24, and that much higher in 11. Only 10 of the lower ones were converged saddles that lead to the products, and those were at most 0.5 eV lower.", "As a test of the program alone, VASP made r²SCAN+rVV10 single points on the same structures for 1099 steps of smaller fragments without spin. Its barriers differed from our DFT code's by a mean 0.004 eV (0.6% of their mean size), and by at most 0.03."], "outcome": "The top is a saddle that was converged on DFT's forces, with a negative curvature along its mode. DFT relaxations from its two sides gave the structures before and after it. Those could stop at 0.05 eV/Å, so either may be a shelf and no true minimum.", "top_above_the_reactants_eV": {"rev-vdW-DF2": 1.06, "r²SCAN+rVV10": 0.92, "optB88-vdW": 1.19, "RPBE": 1.35, "range": "0.43 eV, 38% of their mean size (0.27 eV without RPBE)"}, "top_above_the_free_molecule_eV": {"rev-vdW-DF2": 0.66, "r²SCAN+rVV10": 0.51, "optB88-vdW": 0.7, "RPBE": 1.56, "range": "1.05 eV, 122% of their mean size (0.19 eV without RPBE)", "signs": "agree"}, "reaction_energy_eV": {"rev-vdW-DF2": -0.16, "r²SCAN+rVV10": -0.39, "optB88-vdW": -0.07, "RPBE": 0.17, "range": "0.56 eV, 284% of their mean size (0.32 eV without RPBE)", "signs": "differ, but only by RPBE's"}, "rates": {"about": "By transition-state theory, at kT/h over the highest in free energy of the top and the two sides, with no tunnelling, diffusion or count of equivalent paths. Where two fragments meet, a constant is per site, and is to be multiplied by both coverages. The adsorbate's atoms vibrate harmonically on a rigid slab, with imaginary modes and those under 50 cm⁻¹ raised to that, which understates the entropy of what is loosely bound.", "°C": [200, 300, 400], "forward": {"rev-vdW-DF2_zero_point_change_to_the_top_eV": -0.16, "rev-vdW-DF2_prefactor_over_the_top_at_300_°C_per_s": "3.4e+11", "log10_rate_constant_per_s": {"rev-vdW-DF2": [1.9, 3.6, 4.8], "r²SCAN+rVV10": [3.4, 4.8, 5.9], "optB88-vdW": [0.5, 2.4, 3.8], "RPBE": [-1.2, 1.0, 2.6], "range": [4.6, 3.8, 3.3], "range_without_RPBE": [2.9, 2.4, 2.1]}}, "backward": {"rev-vdW-DF2_zero_point_change_to_the_top_eV": -0.05, "rev-vdW-DF2_prefactor_over_the_top_at_300_°C_per_s": "1.2e+13", "log10_rate_constant_per_s": {"rev-vdW-DF2": [0.6, 2.8, 4.4], "r²SCAN+rVV10": [-0.4, 2.0, 3.7], "optB88-vdW": [0.1, 2.4, 4.0], "RPBE": [0.9, 3.1, 4.6], "range": [1.3, 1.1, 0.9], "range_without_RPBE": [1.0, 0.8, 0.7]}}, "from_the_gas": {"about": "Of an ideal gas that is trapped at every collision, and then either leaves or takes this step, on 15 sites a nm².", "collisions_per_site_and_s_at_10_Pa": [9600.0, 8800.0, 8100.0], "log10_chance_per_collision": {"rev-vdW-DF2": [-10.1, -8.9, -8.1], "r²SCAN+rVV10": [-8.5, -7.6, -7.0], "optB88-vdW": [-10.5, -9.2, -8.4], "RPBE": [-19.6, -16.8, -14.8], "range": [11.1, 9.2, 7.8], "range_without_RPBE": [2.0, 1.6, 1.4]}}}, "in_rev-vdW-DF2": {"apart": {"cyclo[CH2CH2CH2CH2CH2]*": "no bond to the slab", "cyclo[CH2CH2CH2CH2CH]*": "C to 1 Si", "H*": "H to 1 Co and 1 Si"}, "along_the_path": {"before": {"eV_against_the_top_on_the_structures_mesh": -1.07, "parting_C10–H11_Å": 1.1, "bonded": "no bond to the slab"}, "top": {"eV_against_the_top_on_the_structures_mesh": 0.0, "parting_C10–H11_Å": 1.5, "bonded": "C to 1 Si; H to 1 Si"}, "after": {"eV_against_the_top_on_the_structures_mesh": -1.14, "parting_C10–H11_Å": 2.51, "bonded": "C to 1 Si; H to 1 Co"}}, "at_the_top": {"bonds_to_the_slab_Å": {"C10–Si(s)": [2.3], "H11–Si(s)": [1.67]}, "own_bonds_Å": {"C1–C4": 1.53, "C4–C7": 1.53, "C7–C10": 1.53, "C1–C13": 1.54, "C10–C13": 1.53}, "bader_charge_e": -0.29, "bader_charges_e": {"C1": 0.04, "C4": 0.04, "C7": 0.03, "C10": -0.23, "C13": 0.03}, "work_function_eV": {"clean": 5.15, "with_it": 4.42}, "largest_move_of_a_slab_atom_Å": 0.05, "wavenumbers_cm-1": "1154i 40 53 81 102 160 168 268 380 541 625 786 831 840 850 875 891 912 970 993 1016 1055 1123 1144 1162 1203 1232 1262 1281 1294 1300 1416 1418 1434 1449 1540 2863 2914 2922 2941 2949 2982 2995 2996 3002", "structure_Å": "C1 0.00 0.00 3.96; H2 -0.28 1.05 4.15; H3 0.43 -0.40 4.89; C4 -1.18 -0.87 3.51; H5 -1.87 -1.14 4.33; H6 -1.76 -0.34 2.74; C7 -0.50 -2.10 2.89; H8 -1.15 -2.65 2.19; H9 -0.19 -2.82 3.67; C10 0.76 -1.52 2.23; H11 0.02 -1.12 0.98; H12 1.62 -2.21 2.28; C13 1.02 -0.13 2.81; H14 0.83 0.65 2.06; H15 2.07 -0.01 3.13; Si(s) 1.19 -1.78 -0.02"}}, "notes": ["In RPBE the reactant lies above the free molecule at this structure, so that method's rates here mean little.", "No barrier was sought between the gas and its adsorbed state."], "run_times": ["a search for a fragment's poses with the learned potential PET-MAD (123 atoms): 1,025 s on 16 vCPUs (AMD EPYC).", "a search for a step's saddles with the learned potential PET-MAD (123 atoms): 2,596 s on 16 vCPUs (AMD EPYC).", "rev-vdW-DF2 search for a saddle and its ends in our DFT code, with the learned potential PET-MAD choosing the steps, 2 runs (123 atoms): 704 to 1,576 s each on 16 vCPUs (AMD EPYC).", "rev-vdW-DF2 relaxation of a slab in our DFT code (108 atoms): 32 s on 16 vCPUs (AMD EPYC).", "rev-vdW-DF2 single point on a slab in our DFT code, with a search for lower electronic states, 3 runs (108 to 123 atoms): 27 to 481 s each on 16 vCPUs (AMD EPYC).", "r²SCAN+rVV10 single point on a slab in our DFT code, with a search for lower electronic states, 2 runs (108 to 123 atoms): 159 to 281 s each on 16 vCPUs (AMD EPYC).", "optB88-vdW single point on a slab in our DFT code, with a search for lower electronic states, 2 runs (108 to 123 atoms): 43 to 81 s each on 16 vCPUs (AMD EPYC).", "RPBE single point on a slab in our DFT code, with a search for lower electronic states, 2 runs (108 to 123 atoms): 38 to 78 s each on 16 vCPUs (AMD EPYC).", "searches for saddles and their ends with a learned potential, and not DFT (123 atoms): 24 s on one shared H100.", "rev-vdW-DF2 force constants of an adsorbate by finite differences in our DFT code, 3 runs (123 atoms): 785 to 875 s each on 16 vCPUs (AMD EPYC)."]}